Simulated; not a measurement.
{"formula": "Pt2AuZn6", "space_group": "C2/m", "property": "optical response and colour of a metal", "method": {"name": "r²SCAN", "program": "dft", "known_error": "In our tests on 21 metals, its reflectance near 633 nm missed the measured one by 4 percentage points in the median, but by 19 to 28 in copper, TiN and AuAl₂, and in an earlier test by 38 in VN."}, "notes": ["The spectrum is that of independent particles, without local fields or spin–orbit coupling. The free electrons' damping isn't calculated, but taken as 0.1 eV. The transitions between bands are smeared by 0.1 eV, and their lifetimes, which would smooth peaks and dips, are left out.", "A reflectance is a flat surface's at normal incidence, and the colour is that of its mirror reflection in daylight. They and ε are means over polarisations. The film is free-standing and has that mean ε, and the sunlight is AM1.5G. The sphere is far smaller than the wavelength, and a value for a range is a mean over photon energy.", "The lowest plasmon is taken as the first energy at which ε₁ rises through zero with an ε₂ under 2, or under 5 if that zero is sharp. The strongest peak of energy loss can lie far higher. Over 8 eV ε₁ often grazes zero, so the plasmon can be many eV wide, and another zero could have counted. Its energy hasn't been tested against measurement."], "values": {"unscreened_plasma_energy_of_free_electrons_eV": 6.58, "least_unscreened_plasma_energy_over_polarisations_eV": 6.02, "polarisation_of_plasmon_and_onset": "in the direction in which the crystal conducts best", "lowest_plasmon_eV": 14.38, "interband_onset_eV": null, "reflectance_percent": {"450 nm": 58, "550 nm": 63, "633 nm": 65, "650 nm": 65}, "permittivity_at_633_nm": {"ε1": -9.6, "ε2": 17}, "interband_ε2": {"0.5 eV": 75, "0.75 eV": 58, "1 eV": 39, "1.25 eV": 29, "1.5 eV": 21, "2 eV": 16, "3 eV": 9.9, "5 eV": 7.0}, "plasmonic_quality_−ε1/ε2_at_633_nm": 0.57, "colour_CIELAB": {"L*": 83, "a*": -1, "b*": 5, "C*": 5}, "sunlight_absorbed_by_an_opaque_piece_percent": 29, "daylight_through_a_10_nm_film_percent": 25, "width_of_hyperbolic_range_eV": 0.0, "absorption_of_a_small_sphere_in_water_um2_per_um3": {"400 to 700 nm": 19, "700 to 1350 nm": 3.6}, "mean_interband_ε2_from_800_to_2500_nm": 43}, "structure": {"cell": {"a": 8.542, "b": 3.857, "c": 8.238, "beta": 107.09}, "sites": [["Pt", "4i", 0.3228, 0, 0.7615], ["Au", "2a", 0, 0, 0], ["Zn", "4i", 0.0032, 0, 0.3327], ["Zn", "4i", 0.3351, 0, 0.1117], ["Zn", "4i", 0.3347, 0, 0.4418]], "relaxed_in": "r²SCAN", "starting_structure": "a calculated one from the Alexandria database"}, "ground_state": {"method": "r²SCAN", "program": "dft", "energy_above_hull_meV_per_atom": 49, "magnetic_order": "none"}, "notes_on_the_results": {"notes": ["The free electrons' plasma energy is 6.58 eV (7.5 at 23° from a, 6.1 at 40° from c and 6.0 along b). The plasmon is given for light polarised in the direction in which the crystal conducts best. With the transitions between bands, the lowest plasmon lies at 14.38 eV, where that polarisation's ε₁ rises through zero and ε₂, with the free electrons' part, is 1.5.", "For light polarised in the direction in which the crystal conducts best, the ε₂ of the transitions between bands is already over 1 at 0.3 eV, the lowest energy that is looked at, so no onset is given. A clear window, in which it stays under 1 just above the plasmon, is looked for only where the plasmon lies under 5 eV.", "At 633 nm, by axis, ε is −15 + 15i at 31° from a, −7.8 + 17i along b and −5.7 + 18i at 48° from c. Depending on the polarisation, the reflectance runs from 59 to 73%, a contrast of 14 points.", "The absorption of a small sphere of it in water has no strong, clear peak between 0.5 and 5 eV, but rises to 74 μm² per μm³ by 5 eV. The sphere's plasmon needs ε₁ near −3.5 and a small ε₂."]}, "run_times": {"this_property": ["r²SCAN single point with independent-particle optics (9 atoms, 576 k-points, 144-point k-mesh for the optics, 116 bands, k·p interpolation between the k-points): 77 s on 16 vCPUs (Intel Xeon)."]}}